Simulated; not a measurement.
{"film": "amorphous In–Ga–Zn oxide (In:Ga:Zn = 2:3:1)", "defect": "one added H", "method": "Plane-wave PAW DFT in VASP 6.6.1, with the potentials In_d, Ga_d_GW, Zn, O and H, at 450 eV, in a periodic amorphous cell of about 72 metal atoms, made self-consistent at the one k-point (¼, ¼, ¼). Each run begins with a rough one in PBEsol, which in a charged cell gives a BRMIX warning, as it starts from neutral atoms. Every run is a single point at a structure that r²SCAN relaxed in our DFT code, in a cell that a learned potential had quenched. A defect's structure is a minimum from a search about one site. It needn't be the lowest there, nor its charge the stable one. The cell has one defect for about 100 O, and a uniform background cancels any charge. Its O are matched to the perfect film's by the least movement, which also names any vacant site, and a distance from the defect is from the nearest of that site and its H. r²SCAN and LAK are meta-GGAs, and HSE06 is a screened hybrid. A quadrupole coupling, as NMR sees it, is C_Q = eQV_zz/h, where V_zz is the largest principal value in size of the electric field gradient at the nucleus, with the atoms at rest and no spin. η is that tensor's asymmetry, from 0 to 1, and near 1 the sign of C_Q means little. Q is 2.85783 for ²H, −25.58 for ¹⁷O, 772 for ¹¹⁵In, 107 for ⁷¹Ga and 122 for ⁶⁷Zn, in mb (Pyykkö, Mol. Phys. 116, 1328, 2018), the last good to 8%. The cores are frozen, so their polarisation is left out. The atoms described are any H, any hydroxyl's O, the nearest metal to any H on metal and, where electrons are trapped, the nearby metal or pair of metals whose spheres gain most s electrons in r²SCAN. Beside an H, those must also match the metals that hold the electrons in our DFT code. If that leaves no O or no metal, the most changed one is added, which is that within 4 Å whose 1s level the defect moves most, up or down. In, Ga and Zn count as bonded to O within 2.65, 2.35 and 2.5 Å, and to H within 2.45, 2.2 and 2.25, and H to O within 1.3.", "film's_making": "The film is modelled by 8 cubic, periodic and stoichiometric cells of 174 atoms, with no surface and no hydrogen of their own. A learned potential cooled each from a melt, at 10 K/ps from 1,900 to 700 K, at no pressure. r²SCAN relaxed the cells to zero pressure, though a cube keeps a shear stress of about 1 GPa, and aged them: it put a vacancy (neutral, and +2) or a proton at each O, or a hydride beside each metal atom, relaxed, undid that and relaxed again, and kept any form that was over 0.04 eV lower with no O–O or metal–metal bond. A wider search can still find lower ones. A sputtered or ALD film isn't made so, and its structure may differ.", "known_errors": "Against PySCF's r²SCAN with all electrons in 11 small molecules, the gradients at In, Ga and Zn were on average 10 to 12% too small with the usual potentials, and 2 to 4% with semicore ones, which free the next s and p shells. With either they were about 4% too small at O, and 3% too large at H. In four cells of amorphous InGaZnO₄, semicore potentials raised In's by 10%, Ga's by 9% and Zn's by 4%. No value here is corrected for that. In five defects' cells with the usual potentials, a cutoff of 600 eV or four k-points moved an element's in r²SCAN by under 1% on average. No larger cell was tried, and no second code has repeated a film.", "lab_check": "Against seven measured couplings of Zn, Ga and O in crystalline oxides and hydroxides, r²SCAN's median miss was 20%, which misses our bar of 15%, LAK's 20% and HSE06's 18%. r²SCAN's were 20 to 26% too small at three Ga, 43% at the one Zn, and up to 17% too large at three O. With semicore potentials, which we tried afterwards, its median miss was 18%. We found none at In or H, or in a film.", "series": "Quadrupole couplings: added H atoms in amorphous In–Ga–Zn oxide (In:Ga:Zn = 2:3:1)", "cell": {"name": "cell 7, site 98", "atoms_with_no_defect": "In24 Ga36 Zn12 O102", "side_Å": 12.98, "film's_density_g/cm³": 5.81}, "charge": "+1", "hydrogen_is": "a hydroxyl", "atoms_within_4_Å_of_the_defect_or_described_below,_by_their_numbers_in_this_cell,_xyz_in_Å": "H 174: 0.00 0.00 0.00; O 87: 0.90 0.40 0.13; O 155: -1.50 -0.58 -0.15; Zn 61: -1.18 -0.09 1.99; Zn 62: -1.60 1.10 -1.39; Ga 50: 1.66 0.90 -1.50; O 90: 0.91 -2.14 -0.77; Ga 51: 1.88 -1.56 0.68; O 159: 0.73 -1.19 2.18; O 98: 0.14 1.40 -2.47; In 11: 1.26 2.36 1.32; In 2: -1.14 -2.70 -0.62; O 112: -1.79 2.43 0.04; O 133: 0.02 1.40 2.76; O 91: 2.41 2.31 -0.52; Ga 46: -3.38 -0.87 0.14; O 99: -3.14 0.36 1.66; O 100: 3.47 -0.77 0.40; O 114: 2.87 -0.07 -2.40; O 136: -0.90 -3.49 1.37; O 109: -1.95 -0.40 -3.40; Ga 52: 0.42 -3.03 2.53; Ga 33: -3.17 2.10 1.22", "nuclei": [{"nucleus": "²H of atom 174", "is": "a hydroxyl's H", "neighbours_(and_how_many_O_each_metal_has)": "nearest O at 0.993 and 1.61 Å; its O has Ga at 1.87 Å (4 O), Ga at 2.26 Å (5 O), In at 2.32 Å (6 O)", "C_Q_MHz": {"r²SCAN": 0.199, "LAK": 0.196, "HSE06": 0.2}, "η": {"r²SCAN": 0.06, "LAK": 0.06, "HSE06": 0.06}}, {"nucleus": "¹⁷O of atom 87", "is": "a hydroxyl's O", "neighbours_(and_how_many_O_each_metal_has)": "Ga at 1.87 Å (4 O), Ga at 2.26 Å (5 O), In at 2.32 Å (6 O); H at 0.993 Å", "from_the_defect_Å": 0.99, "in_the_perfect_film": "Ga at 1.83 Å (4 O), Ga at 1.99 Å (5 O), In at 2.18 Å (6 O)", "moved_from_there_Å": 0.11, "in_the_perfect_film_in_r²SCAN": {"C_Q_MHz": 3.96, "η": 0.46}, "C_Q_MHz": {"r²SCAN": -4.36, "LAK": -4.61, "HSE06": -4.4}, "η": {"r²SCAN": 0.68, "LAK": 0.63, "HSE06": 0.69}}, {"nucleus": "⁷¹Ga of atom 50", "is": "the most changed metal within 4 Å", "neighbours": "O at 1.80, 1.87, 1.87 and 1.88 Å; nearest metal Ga at 3.15 Å", "from_the_defect_Å": 2.41, "in_the_perfect_film": "O at 1.81, 1.83, 1.88 and 1.90 Å; nearest metal Ga at 2.98 Å", "moved_from_there_Å": 0.1, "in_the_perfect_film_in_r²SCAN": {"C_Q_MHz": -20.6, "η": 0.73}, "C_Q_MHz": {"r²SCAN": -19.9, "LAK": -20.0, "HSE06": -20.8}, "η": {"r²SCAN": 0.96, "LAK": 0.97, "HSE06": 0.96}}], "other_atoms_within_4_Å": {"columns": "the atom (and its neighbours), its distance from the defect in Å, C_Q in MHz in the perfect film in r²SCAN, the same here in r²SCAN, LAK and HSE06, and η here in r²SCAN", "rows": ["O 155 (InGaZn2) 1.61 -1.38 2.41 2.31 2.44 0.39", "Zn 61 (5 O) 2.32 9.6 16.0 16.2 16.2 0.32", "Zn 62 (4 O) 2.39 10.2 10.7 10.8 10.8 0.46", "O 90 (InGa2) 2.45 4.01 4.12 3.72 4.37 0.78", "Ga 51 (5 O) 2.53 13.4 21.4 21.8 22.2 0.74", "O 159 (InGa2Zn) 2.59 2.10 1.84 1.77 1.94 0.49", "O 98 (InGa2Zn) 2.84 -2.06 -2.56 -2.39 -2.69 0.20", "In 11 (6 O) 2.98 190 219 218 229 0.56", "In 2 (6 O, was 5 O) 2.99 294 131 130 137 0.91", "O 112 (InGaZn) 3.02 4.44 4.44 4.17 4.60 0.37", "O 133 (In2GaZn) 3.09 -1.99 2.31 2.12 2.44 0.72", "O 91 (InGa2) 3.38 3.05 3.47 3.21 3.68 0.18", "Ga 46 (5 O, was 4 O) 3.49 17.4 14.9 15.0 15.4 0.44", "O 99 (Ga2Zn) 3.57 -3.64 -3.62 -3.41 -3.75 0.94", "O 100 (In2Ga) 3.58 5.37 5.43 5.03 5.64 0.71", "O 114 (InGaZn) 3.74 5.43 5.34 4.94 5.57 0.81", "O 136 (InGa2) 3.86 5.42 3.99 3.66 4.22 0.41", "O 109 (Ga2) 3.94 -4.61 -4.65 -4.43 -4.81 0.65", "Ga 52 (4 O) 3.96 16.4 21.5 21.6 22.3 0.35", "Ga 33 (4 O) 3.99 -8.9 -11.9 -11.8 -12.4 0.69"]}, "run_times": ["r²SCAN ground state, with core levels and field gradients, in VASP, 2 runs (174 to 175 atoms): 680 to 748 s each on 16 vCPUs (AMD EPYC).", "LAK ground state, with core levels and field gradients, in VASP (175 atoms): 1,419 s on 16 vCPUs (Intel Xeon).", "HSE06 ground state, with core levels and field gradients, in VASP (175 atoms): 3,092 s on 16 vCPUs (AMD EPYC)."]}